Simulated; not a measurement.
{"material": "amorphous Hf₅₅Ta₄₅ oxide", "nominal_atomic_percent": {"Hf": 17.05, "O": 68.99, "Ta": 13.95}, "how_its_cells_were_made": "The learned potential PET-MAD-S 1.6 cooled 6 melts of about 100 atoms (starting temperature 4400 to 4500 K) at 98 to 99 K/ps, with its pressure corrected to DFT's, to 45% of their starting temperature, and then to 300 K in a few ps. VASP, in r²SCAN+rVV10 without spin, then relaxed each glass's atoms and volume at 0 K. Springs kept the hot anions from pairing. So fast a quench leaves more disorder than a real glass has, and the composition may really crystallise or unmix.", "cell": "Number 1 of 6. One cell's values scatter about the glass's.", "atoms_in_the_cell": {"Hf": 17, "O": 69, "Ta": 14}, "structure": {"method": "A learned potential's quench, last relaxed in r²SCAN+rVV10 by our DFT code.", "cubic_cell_side_angstrom": 10.912, "positions_angstrom": {"Hf": [[3.5, 10.48, 9.39], [1.74, 4.52, 8.48], [5.67, 7.13, 9.81], [8.12, 9.86, 3.93], [0.27, 10.19, 8.96], [0.75, 7.13, 0.13], [0.93, 2.11, 10.62], [8.55, 0.23, 6.94], [3.85, 2.84, 0.39], [7.19, 6.45, 2.61], [2.89, 7.61, 7.78], [10.01, 2.34, 4.86], [1.57, 4.9, 5.08], [7.17, 2.03, 2.58], [5.36, 9.68, 1.69], [0.8, 7.43, 3.3], [5.99, 8.9, 6.71]], "O": [[9.83, 6.43, 10.5], [5.43, 5.59, 3.03], [3.69, 4.51, 1.73], [6.86, 10.26, 8.02], [0.58, 9.05, 10.59], [0.39, 5.78, 1.87], [10.31, 8.19, 8.4], [4.32, 1.44, 9.98], [2.38, 1.82, 1.22], [7.57, 2.99, 0.84], [8.53, 0.82, 4.89], [1.87, 6.47, 9.39], [2.83, 0.08, 5.0], [6.33, 8.71, 0.09], [6.23, 3.03, 4.05], [0.25, 6.34, 4.89], [10.09, 8.7, 4.37], [3.53, 3.46, 7.81], [9.39, 10.74, 2.61], [4.59, 0.27, 7.78], [9.13, 6.85, 6.67], [5.98, 3.18, 9.41], [0.25, 3.89, 3.84], [7.84, 5.94, 4.35], [9.04, 4.04, 5.96], [8.61, 5.36, 1.85], [10.62, 0.53, 10.83], [2.21, 8.62, 3.98], [4.57, 6.07, 8.37], [10.53, 10.14, 6.83], [6.43, 6.98, 6.52], [10.6, 3.27, 0.81], [5.77, 9.71, 4.88], [2.49, 6.01, 3.56], [4.61, 8.13, 2.83], [4.68, 8.6, 8.65], [7.6, 7.85, 8.97], [6.93, 5.68, 10.55], [7.21, 1.75, 7.42], [4.05, 9.95, 0.27], [0.75, 3.78, 6.54], [1.27, 7.96, 6.55], [1.25, 10.59, 2.16], [8.88, 9.46, 0.31], [7.36, 8.38, 2.76], [8.07, 9.34, 5.98], [9.91, 1.83, 6.89], [1.75, 0.66, 9.35], [6.76, 0.07, 2.56], [3.89, 4.46, 5.11], [8.9, 2.95, 9.32], [4.53, 6.68, 0.4], [8.95, 2.9, 3.17], [2.38, 3.73, 10.25], [0.64, 1.33, 4.15], [2.58, 5.72, 6.83], [8.18, 5.05, 8.22], [5.24, 2.51, 1.86], [6.75, 0.42, 10.27], [2.23, 7.48, 1.47], [0.44, 2.99, 8.88], [3.11, 2.59, 3.63], [6.24, 4.34, 6.54], [3.99, 8.41, 6.16], [9.15, 10.62, 8.88], [2.11, 9.27, 8.52], [10.67, 5.33, 8.24], [10.62, 8.2, 1.79], [3.96, 10.68, 2.87]], "Ta": [[4.45, 4.75, 6.95], [3.71, 6.51, 2.1], [3.78, 9.46, 4.49], [7.7, 5.56, 6.16], [10.43, 8.31, 6.2], [9.25, 6.71, 8.78], [2.25, 0.89, 3.29], [5.94, 1.21, 8.68], [10.14, 4.31, 2.23], [7.49, 3.9, 10.16], [10.54, 10.08, 1.32], [9.82, 3.6, 7.75], [7.7, 9.7, 9.89], [4.62, 3.74, 3.39]]}}, "density": {"method": "The volume that VASP's r²SCAN+rVV10 gave after the learned potential's quench.", "known_error": "It was 4% from the measured density (root mean square) in 45 oxide glasses and dense films.", "g_per_cm3": 8.53}, "thermal_conductivity": {"method": "Calculated by the harmonic theory of Allen and Feldman, in r²SCAN+rVV10 without spin, by our plane-wave PAW DFT code. That relaxed the cell's atoms again at its volume, to 0.003 eV/Å, and found its force constants by perturbation theory, at 500 eV and Γ. They were interpolated to 4×4×4 wavevectors, with the long-ranged forces of the Born charges. A mode's diffusivity sums its couplings to the others by the heat flux, and we gave that sum's delta function a Gaussian's standard deviation of 1.1 meV, which is four spacings of the lower half of the modes. The modes have Bose–Einstein statistics, and the structure is frozen at every temperature. Anharmonicity, the long free paths of sound waves, any electrons' heat and a film's interfaces are left out.", "known_error": "It usually reads low, and it failed its check on films. For about 55 bulk oxide glasses at room temperature, it gave a median 0.8 of the measured value, and 0.65 to 1.1 for eight in ten. About a quarter of those were measured as diffusivities, which we multiplied by our own heat capacities. For 19 oxide and nitride films the median was 0.8 too, but that range was 0.5 to 1.6, and it predicted the changes between one laboratory's films no better than assuming none. In–Zn and In–Ga–Zn oxides read 0.45 to 0.75, and no oxide of Hf or Zr could be checked. Other temperatures are nearly unchecked, and the cold values can be much lower still, as Si₃N₄'s was at 100 K.", "at_300_k_w_per_m_k": 0.754, "along_x_y_and_z_at_300_k_w_per_m_k": [0.79, 0.742, 0.73], "by_temperature_w_per_m_k": {"100 K": 0.383, "150 K": 0.521, "200 K": 0.623, "250 K": 0.699, "300 K": 0.754, "400 K": 0.826, "500 K": 0.868, "600 K": 0.893}}, "dielectric_response": {"method": "Perturbation theory in r²SCAN+rVV10 by our DFT code, on a shifted 2×2×2 mesh, with the ions' part from the harmonic modes at Γ. One soft mode can dominate that part in a cell.", "known_error": "These weren't themselves checked against measurements. In 356 oxide cells both constants were a median 2% above those of a method in VASP, whose static constant erred by about 25% against measured oxides. That one was 1.6 to 1.8 times too high for five of nine films with much La or Zr, and only 0.4 to 0.6 of the four highest measured constants, those of Nb₂O₅, SrTa₂O₆, LaLuO₃ and a bismuth borate.", "electronic_dielectric_constant": 4.32, "static_dielectric_constant": 19.8, "mean_born_charges_e": {"Hf": 5.2, "O": -2.48, "Ta": 5.93}}, "run_times": ["r²SCAN+rVV10 relaxation, perturbation theory with a field and Allen–Feldman sums in our DFT code (100 atoms): 761 s on 16 vCPUs (AMD EPYC)."]}